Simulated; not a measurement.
{"formula": "La3AsS6", "space_group": "Cmc2_1", "property": "spin–orbit splittings at the band edges", "method": {"name": "r²SCAN with spin–orbit coupling", "program": "dft", "known_error": "In our tests on 11 semiconductors with no atom heavier than tellurium, r²SCAN's split-off energies were typically 5% under the measured ones (in Carrier and Wei, arXiv:cond-mat/0403409), while its gaps are usually too narrow, and its spin splittings have had only one test against measurement (Sakano et al., arXiv:1205.3005)."}, "notes": ["The bands, and so the gap, were made self-consistent with spin–orbit coupling, with no atom moved.", "Coordinates of k are in the reciprocal axes of the conventional cell.", "The remaining notes are on the crystal's structure and ground state.", "The gap in r²SCAN+rVV10 is typically 20 to 30% too narrow, by our tests."], "structure": {"cell": {"a": 11.015, "b": 13.647, "c": 7.196}, "sites": [["La", "4a", 0, 0.103, 0], ["La", "8b", 0.1879, 0.3976, 0.0655], ["As", "4a", 0, 0.3217, 0.6349], ["S", "4a", 0, 0.2792, 0.2089], ["S", "4a", 0, 0.4722, 0.7977], ["S", "8b", 0.1586, 0.2445, 0.7728], ["S", "8b", 0.1621, 0.0202, 0.2825]], "relaxed_in": "r²SCAN+rVV10", "starting_structure": "a calculated one from the Alexandria database"}, "values": {"r²SCAN_gap_without_the_coupling_eV": 2.12, "r²SCAN_gap_with_the_coupling_eV": 2.11, "valence_top_at": "near k = (0, 0.04, 0.27)", "conduction_bottom_at": "near k = (0, 0.88, 0.23)", "valence_spin_splitting_meV": 1, "conduction_spin_splitting_meV": 21}, "ground_state": {"method": "r²SCAN+rVV10", "program": "dft", "energy_above_hull_meV_per_atom": 69, "magnetic_order": "none"}, "notes_on_the_results": {"notes": ["Without the coupling, neither edge is a threefold level that lies clear of the other bands, so no split-off energy is given.", "Spins at the valence edge: the band's two branches lie within 1 meV of each other. The edge is a valley away from the k-points at which time reversal makes them meet, so it has no linear coefficient.", "Spins at the conduction edge: the band's two branches lie 21 meV apart, with their spins along [1 0 0]. The edge is a valley away from the k-points at which time reversal makes them meet, so it has no linear coefficient. Of such points the band comes nearest to the edge at the zone-boundary point k = (0, 1, 0), 35 meV higher, near which its branches part by 2αk, with α of 0.20 eV Å along [0 1 0], 0.09 along [1 0 0], and next to nothing at right angles to both."]}, "run_times": {"this_property": ["r²SCAN single point (20 atoms, 16 k-points): 18 s on 4 vCPUs (AMD EPYC).", "r²SCAN single point (20 atoms, 90 k-points): 20 s on 16 vCPUs (AMD EPYC).", "r²SCAN single point with band energies, 3 runs (20 atoms, 16 k-points): from 17 s (bands at 22 k-points) to 25 s (bands at 48 k-points) on 16 vCPUs (AMD EPYC), summing to 64 s.", "r²SCAN+SOC single point with band energies (20 atoms, 16 k-points, with a search for the band edges over many further k-points): 2.3 min on 16 vCPUs (AMD EPYC).", "Together these used 61 vCPU-minutes."]}}